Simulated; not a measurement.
{"formula": "SrMoO3", "space_group": "C2/m", "property": "core-level binding energy in X-ray photoemission", "of": {"line": "Sr 3d5/2"}, "method": {"name": "HSE06 without the valence electrons' spin–orbit coupling, with a core electron taken out of one atom in a supercell of 80 atoms, and the valence electrons relaxed (ΔSCF)", "program": "dft", "known_error": "In our tests without moments, this calculation in HSE06 put 15 measured lines of elements past Ti too low by 0.4 to 2.8 eV, so only differences between one element's crystals should be set against measurements."}, "notes": ["The spins were started in the crystal's antiferromagnetic order, but without its U.", "Counted from the valence band's top, an energy tells as much of that top as of the atom's charge, and a spectrum that is counted from the Fermi level would lie higher.", "The energies are the calculation's own, with no measured line to set their scale. In the supercell, the DFT code's search for a lower state of the electrons was off. Satellites, vibrations and surfaces are left out.", "The remaining notes are on the crystal's structure and ground state.", "The gap in r²SCAN+U may be too narrow, but a U on Mo or W can also open a gap in a crystal that is really a metal.", "r²SCAN+U can choose the wrong magnetic order, or give one to a crystal that really has none.", "With a U, an order of the d orbitals can distort a crystal far more than it really does."], "caution": "The crystal's structure or ground state is in some doubt; see the notes after the results.", "values": {"binding_energy_from_the_valence_band_top_eV": 132.09, "counted_from": "the valence band's top"}, "structure": {"cell": {"a": 7.874, "b": 8.086, "c": 5.596, "beta": 133.94}, "sites": [["Sr", "4i", 0.2489, 0, 0.4986], ["Mo", "4e", 0.25, 0.25, 0], ["O", "4g", 0, 0.2223, 0], ["O", "4h", 0, 0.2142, 0.5], ["O", "4i", 0.3062, 0, 0.0582]], "relaxed_in": "r²SCAN+U (U = 2.7 eV on Mo)", "starting_structure": "a calculated one from the Materials Project"}, "ground_state": {"method": "r²SCAN+U", "program": "dft", "energy_above_hull_meV_per_atom": 9, "magnetic_order": "antiferromagnetic"}, "notes_on_the_results": {"notes": ["The hole leaves the supercell charged. The DFT code adds 0.25 eV for its periodic images, with the electrons' permittivity of 6.4 to 13.2 that it gives in PBEsol+U.", "The remaining notes are on the crystal's structure and ground state.", "The crystal's relaxation began in space group Imma with 10 atoms in the primitive cell, and didn't keep that symmetry.", "The crystal lies 9 meV per atom above another structure of this formula, one from the Materials Project in space group P-1.", "Against the structure on which the magnetic orders were first compared, the lowest one's relaxation strains the crystal by up to 1.3% and shifts atoms by up to 0.09 Å."]}, "run_times": {"this_property": ["HSE06 single point (20 atoms, 32 k-points, spin-polarised): 2.7 min on 16 vCPUs (AMD EPYC).", "PBEsol+U DFPT permittivity and Born charges with their ground state (20 atoms, 147 k-points, 600-point k-mesh for the field's response in a reduced basis, spin-polarised): 4.2 min on 32 vCPUs (AMD EPYC).", "pydefect, image-charge correction: 1 s on 4 vCPUs (Intel Xeon).", "HSE06 ΔSCF core-level binding energy from a ground state and a core-hole run (80 atoms, 2×2×2 k-mesh, spin-polarised): 3.7 h on 32 vCPUs (Intel Xeon).", "r²SCAN+U single point (20 atoms, 32 k-points, spin-polarised): 12 s on 4 vCPUs (AMD EPYC).", "r²SCAN+U single point (20 atoms, 96 k-points, spin-polarised): 12 s on 16 vCPUs (AMD EPYC).", "r²SCAN single point (20 atoms, 32 k-points, spin-polarised): 26 s on 4 vCPUs (AMD EPYC).", "r²SCAN ΔSCF core-level binding energy from a ground state and a core-hole run (40 atoms, 48 k-points, spin-polarised): 5.2 min on 16 vCPUs (AMD EPYC).", "Together these used 122 vCPU-hours."]}}